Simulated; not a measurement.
{"formula": "Co2PdPtSi2", "space_group": "P4mm", "property": "relaxed structure and formation energy", "method": {"name": "r²SCAN", "program": "our DFT code", "known_error": "On magnetic metals in our tests, it missed measured formation enthalpies by 0.08 eV per atom and volumes by 2% on average. Its competing phases and elements may have used any of our builds. Put on one zero, their energies agreed within 0.13 meV per atom in nine of ten, but about one magnetic run in fifty ended in another state."}, "notes": ["A learned potential took the relaxation's first steps, and DFT finished it. No distortion of lower symmetry was looked for, except any that an order of spins or orbitals brings, so the crystal may be unstable against one.", "The values with spin–orbit coupling rest on a further run, with no atom moved and the spins started along c. All the others leave it out. In our tests on six compounds, our DFT code and VASP differed by 0.01 eV per atom on average in the coupling's effect on the formation energy.", "The hull is built from a list of measured and predicted phases of these elements, in the same method. Most of those were relaxed by a learned potential and then loosely by DFT, which in a few left the potential's cell as it was.", "In our tests the cohesive energies of 22 transition metals missed by 0.4 eV per atom on average, and a compound carries its elements' errors in proportion.", "The states at the Fermi level are averaged over about 0.1 eV.", "A label such as Si1 counts that element's sites, in the structure's order.", "Our list of phases has no other structure of this formula, so none was compared.", "r²SCAN puts the magnetic metals Cr, Fe and Co too low in energy beside many of their compounds, so one that has been made can seem unstable, most of all where that element is among its competing phases. In our tests, the formation energies of CoSb, Co₂P, Zr₂Co, HfCo₂, FeGe, FeSi and Cr₃Si lay about 0.1 to 0.2 eV per atom above measured ones, but those of Pt's alloys with Cr or Fe (CrPt₃, FePt, FePt₃ and Fe₃Pt) lay about as far below."], "caution": "Some of these results are doubtful; see the notes after them.", "structure": {"cell": {"a": 3.552, "c": 5.963}, "sites": [["Co", "2c", 0.5, 0, 0], ["Pd", "1a", 0, 0, 0.3694], ["Pt", "1b", 0.5, 0.5, 0.6348], ["Si", "1a", 0, 0, 0.7665], ["Si", "1b", 0.5, 0.5, 0.2343]], "relaxed_in": "r²SCAN", "before_relaxation": {"source": "a calculated one from the Open Quantum Materials Database", "space_group": "P4mm", "cell": {"a": 3.57, "c": 6.027}, "sites": [["Co", "2c", 0.5, 0, 0], ["Pd", "1a", 0, 0, 0.3691], ["Pt", "1b", 0.5, 0.5, 0.6336], ["Si", "1a", 0, 0, 0.7658], ["Si", "1b", 0.5, 0.5, 0.2348]]}}, "values": {"formation_energy_eV_per_atom": -0.46, "energy_above_hull_meV_per_atom": 74, "cohesive_energy_eV_per_atom": 5.22, "band_gap_eV": 0.0, "states_at_fermi_level_per_eV_per_atom": 0.64, "unenhanced_sommerfeld_coefficient_mJ_per_K2_per_mol_of_atoms": 1.51, "density_g_per_cm3": 10.5, "volume_Å3_per_atom": 12.54, "magnetic_order": "ferromagnetic", "kind_of_order_is_decided_in_this_method": false, "net_moment_μB_per_formula_unit": 0.51, "formation_energy_with_spin_orbit_eV_per_atom": -0.449, "band_gap_with_spin_orbit_eV": 0.0, "states_at_fermi_level_with_spin_orbit_per_eV_per_atom": 0.65, "dimensions_of_bonding": 3, "is_polar": true, "nearest_neighbours_Å": {"Co–Si": 2.26, "Pd–Si": 2.37, "Pt–Si": 2.39}, "neighbours": {"Co": "4 Si at 2.26 Å, 4 Co at 2.51 Å, 2 Pt at 2.81 Å and 2 Pd at 2.83 Å [distorted cuboctahedron]", "Pd": "5 Si (1 at 2.37 and 4 at 2.64 Å), 4 Co at 2.83 Å and 4 Pt at 2.97 Å", "Pt": "5 Si (1 at 2.39 and 4 at 2.63 Å), 4 Co at 2.81 Å and 4 Pd at 2.97 Å", "Si1": "4 Co at 2.26 Å, 1 Pd at 2.37 Å and 4 Pt at 2.63 Å", "Si2": "4 Co at 2.26 Å, 1 Pt at 2.39 Å and 4 Pd at 2.64 Å"}, "shortest_distances_of_other_pairs_Å": {"Pd–Pd": 3.55, "Pt–Pt": 3.55, "Si–Si": 3.55}, "lowest_mixture_of_other_formulas": [{"formula": "PdPtSi", "space_group": "Pnma", "share_of_atoms": 0.5, "formation_energy_eV_per_atom": -0.748, "structure_is_by_analogy": true}, {"formula": "Co3Si", "space_group": "Fm-3m", "share_of_atoms": 0.333, "formation_energy_eV_per_atom": -0.24, "structure_is_by_analogy": true}, {"formula": "CoSi", "space_group": "P2_13", "share_of_atoms": 0.167, "formation_energy_eV_per_atom": -0.479, "structure_is_from": "the Materials Project"}], "energy_above_that_mixture_meV_per_atom": 74}, "notes_on_the_results": {"notes": ["The formation energy is relative to ferromagnetic fcc Co (lower in r²SCAN than its usual form), fcc Pd (ferromagnetic in r²SCAN, unlike the real metal; the moments lower that metal by about 10 meV per Pd atom), fcc Pt and diamond Si.", "The magnetic order is undecided, since the lowest states are too close to rank with confidence. DFT often gives a metal weak moments that the real one lacks, so this one's may not be real."]}, "run_times": {"relaxation_and_ground_state": ["The learned potential PET-OMat, first guess at the structure, which DFT may not use (6 atoms): 10 s on 4 vCPUs (AMD EPYC).", "Our DFT code, r²SCAN single point, 17 runs: from 9 s (6 atoms, 576 k-points, light settings) to 46 s (12 atoms, 288 k-points, spin-polarised, light settings) on 4 vCPUs (AMD EPYC), summing to 7.4 min.", "Our DFT code, r²SCAN single point, 7 runs (spin-polarised): from 14 s (12 atoms, 588 k-points) to 33 s (12 atoms, 288 k-points, light settings) on 16 vCPUs (AMD EPYC), summing to 2.4 min.", "Our DFT code, r²SCAN relaxation, 2 runs (6 atoms, 512 k-points, 5 steps): 17 s each on 4 vCPUs (AMD EPYC).", "Our DFT code, r²SCAN relaxation, 2 runs (spin-polarised, 5 steps): 20 s (6 atoms, 1,176 k-points) and 23 s (12 atoms, 588 k-points) on 16 vCPUs (AMD EPYC).", "Our DFT code, r²SCAN single point with band energies (6 atoms, 1,176 k-points, bands at 270 k-points, spin-polarised): 17 s on 16 vCPUs (AMD EPYC).", "Our DFT code, r²SCAN single point with density of states (6 atoms, 256 k-points, 2,048-point k-mesh for the density of states, spin-polarised): 30 s on 4 vCPUs (AMD EPYC).", "Our DFT code, r²SCAN+SOC single point with density of states (6 atoms, 256 k-points, 2,048-point k-mesh for the density of states): 22 s on 16 vCPUs (AMD EPYC).", "Together these used 95 vCPU-minutes."]}}